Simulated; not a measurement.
{"formula": "Tb3CoGaS7", "space_group": "P6_3", "property": "altermagnetism and spin splitting", "method": {"name": "r²SCAN", "program": "our DFT code", "known_error": "Its classing of a given order agreed with a second analysis for all 137 antiferromagnets in our tests, so it is as sure as the calculated order and structure."}, "notes": ["These values belong to the calculated collinear order, which may well not be the real one, and another order would have others.", "The class leaves out the moments of the 4f electrons that are held in the core, and so holds only while those have no order of their own.", "The remaining notes are on the crystal's structure and ground state.", "Tb is calculated as trivalent, with its 4f electrons held in the core, so their moment and levels are left out. Its PAW file is pslibrary's, regenerated with an added f projector that was set by agreement with VASP.", "r²SCAN can choose the wrong magnetic order, or give one to a crystal that really has none."], "caution": "The crystal's structure or ground state is in some doubt; see the notes after the results.", "structure": {"cell": {"a": 9.619, "c": 6.15}, "sites": [["Tb", "6c", 0.1561, 0.3769, 0], ["Co", "2a", 0, 0, 0.1747], ["Ga", "2b", "1/3", "2/3", 0.5739], ["S", "2b", "1/3", "2/3", 0.2093], ["S", "6c", 0.0885, 0.5673, 0.7301], ["S", "6c", 0.1021, 0.2351, 0.4094]], "relaxed_in": "r²SCAN", "starting_structure": "a measured one from the Crystallography Open Database"}, "values": {"is_altermagnet_without_4f_moments": false, "largest_spin_moment_within_a_sphere_without_4f_moments_μB": 2.43, "best_other_order_less_best_altermagnet_meV_per_magnetic_atom": -1.6}, "ground_state": {"method": "r²SCAN", "program": "our DFT code", "energy_above_hull_meV_per_atom": 24, "magnetic_order_without_4f_moments": "antiferromagnetic", "kind_of_order_is_decided_in_this_method": false}, "notes_on_the_results": {"notes": ["In the calculated order, spins are parallel out to 9.23 Å, and opposed in 2/3 of the Co–Co pairs at 9.62 Å and in 2/3 at 10.10 Å. The real crystal's pattern can be another.", "It isn't an altermagnet, since a translation takes one spin's atoms to the other's, which makes the two spins' bands the same at every k-point. Of the orders that were searched, the best altermagnet lies 1.6 meV per Co higher. That compares the best order of each sort on the structure and k-points of the search's rougher runs, and so leaves out what each gains by relaxing.", "The remaining notes are on the crystal's structure and ground state.", "In its magnetic order, a distortion shifts atoms by up to 0.02 Å, which is averaged out in the structure that is given.", "Without a U, the gap in r²SCAN of a compound with moments on an open d shell can be several times too narrow."]}}